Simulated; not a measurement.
{"formula": "NbCo2Ir", "space_group": "Ama2", "property": "relaxed structure and formation energy", "method": {"name": "r²SCAN", "program": "dft", "known_error": "On magnetic metals in our tests, it missed measured formation enthalpies by 0.08 eV per atom and volumes by 2% on average. Its competing phases and elements may have used any of our builds. Put on one zero, their energies agreed within 0.13 meV per atom in nine of ten, but about one magnetic run in fifty ended in another state."}, "notes": ["A learned potential took the relaxation's first steps, and DFT finished it. No distortion of lower symmetry was looked for, except any that an order of spins or orbitals brings, so the crystal may be unstable against one.", "The values with spin–orbit coupling rest on a further run, with no atom moved and the spins started along c. All the others leave it out.", "The hull is built from a list of measured and predicted phases of these elements, in the same method. Most of those were relaxed by a learned potential and then loosely by DFT, which in a few left the potential's cell as it was.", "In our tests the cohesive energies of 22 transition metals missed by 0.4 eV per atom on average, and a compound carries its elements' errors in proportion.", "The states at the Fermi level are averaged over about 0.1 eV.", "A label such as Co1 counts that element's sites, in the structure's order.", "The formation energy is relative to bcc Nb, ferromagnetic fcc Co (lower in r²SCAN than its usual form) and fcc Ir.", "Our list of phases has no other structure of this formula, so none was compared.", "r²SCAN puts the magnetic metals Cr, Fe and Co too low in energy beside many of their compounds, so one that has been made can seem unstable, most of all where that element is among its competing phases. In our tests, the formation energies of CoSb, Co₂P, Zr₂Co, HfCo₂, FeGe, FeSi and Cr₃Si lay about 0.1 to 0.2 eV per atom above measured ones, but those of Pt's alloys with Cr or Fe (CrPt₃, FePt, FePt₃ and Fe₃Pt) lay about as far below.", "A non-collinear magnetic order, of which none was calculated, may be lower.", "r²SCAN can give a metal moments that are too large, or that the real one lacks, and can choose the wrong order."], "values": {"formation_energy_eV_per_atom": -0.251, "energy_above_hull_meV_per_atom": 44, "cohesive_energy_eV_per_atom": 6.0, "band_gap_eV": 0.0, "states_at_fermi_level_per_eV_per_atom": 0.55, "unenhanced_sommerfeld_coefficient_mJ_per_K2_per_mol_of_atoms": 1.3, "density_g_per_cm3": 12.63, "volume_Å3_per_atom": 13.24, "magnetic_order": "antiferromagnetic", "kind_of_order_is_decided_in_this_method": true, "net_moment_μB_per_formula_unit": 0.0, "formation_energy_with_spin_orbit_eV_per_atom": -0.254, "band_gap_with_spin_orbit_eV": 0.0, "states_at_fermi_level_with_spin_orbit_per_eV_per_atom": 0.55, "dimensions_of_bonding": 3, "is_polar": true, "nearest_neighbours_Å": {"Co–Ir": 2.53, "Co–Co": 2.56, "Nb–Ir": 2.61}, "neighbours": {"Nb": "4 Ir (1 at 2.61, 2 at 2.70 and 1 at 2.75 Å) and 8 Co at 2.61 to 2.74 Å [anticuboctahedron]", "Co1": "4 Co (1 at 2.56, 2 at 2.65 and 1 at 2.79 Å), 4 Ir (2 at 2.59, 1 at 2.61 and 1 at 2.74 Å) and 4 Nb (1 at 2.62, 1 at 2.65 and 2 at 2.67 Å) [anticuboctahedron]", "Co2": "2 Ir at 2.53 and 2.75 Å, 6 Co (3 at 2.56, 2 at 2.65 and 1 at 2.79 Å) and 4 Nb (1 at 2.61, 2 at 2.68 and 1 at 2.74 Å) [anticuboctahedron]", "Ir": "6 Co at 2.53 to 2.75 Å, 4 Nb (1 at 2.61, 2 at 2.70 and 1 at 2.75 Å) and 2 Ir at 2.67 Å [anticuboctahedron]"}, "shortest_distances_of_other_pairs_Å": {"Nb–Nb": 3.74}, "lowest_mixture_of_other_formulas": [{"formula": "NbIr", "space_group": "Cmcm", "share_of_atoms": 0.5, "formation_energy_eV_per_atom": -0.59}, {"formula": "Co", "share_of_atoms": 0.5}], "energy_above_that_mixture_meV_per_atom": 44}, "structure": {"cell": {"a": 4.314, "b": 9.313, "c": 5.274}, "sites": [["Nb", "4b", 0.25, 0.1677, 0], ["Co", "4b", 0.25, 0.1628, 0.4972], ["Co", "4b", 0.25, 0.4258, 0.7512], ["Ir", "4b", 0.25, 0.4153, 0.2301]], "relaxed_in": "r²SCAN", "before_relaxation": {"source": "a calculated one from the Open Quantum Materials Database", "space_group": "Ama2", "cell": {"a": 4.287, "b": 9.281, "c": 5.304}, "sites": [["Nb", "4b", 0.25, 0.1672, 0], ["Co", "4b", 0.25, 0.1601, 0.4847], ["Co", "4b", 0.25, 0.422, 0.7507], ["Ir", "4b", 0.25, 0.4162, 0.23]]}}, "run_times": {"relaxation_and_ground_state": ["The learned potential PET-OMat, first guess at the structure, which DFT may not use (8 atoms): 11 s on 4 vCPUs (AMD EPYC).", "r²SCAN single point, 2 runs (8 atoms, spin-polarised): 76 s (96 k-points) and 2.1 min (420 k-points, light settings) on 4 vCPUs (Intel Xeon).", "r²SCAN relaxation, 4 runs (spin-polarised): from 23 s (8 atoms, 360 k-points, 6 steps) to 2.0 min (16 atoms, 180 k-points, 6 steps) on 16 vCPUs (Intel Xeon), summing to 4.5 min.", "r²SCAN single point, 6 runs (8 atoms, light settings): from 28 s (420 k-points) to 54 s (420 k-points, spin-polarised) on 4 vCPUs (Intel Xeon), summing to 4.3 min.", "r²SCAN single point, 16 runs (spin-polarised): from 19 s to 85 s (both of those: 16 atoms, 240 k-points, light settings) on 16 vCPUs, summing to 9.8 min.", "r²SCAN single point with band energies (16 atoms, 432 k-points, bands at 210 k-points, spin-polarised): 93 s on 16 vCPUs (Intel Xeon).", "r²SCAN single point with density of states (16 atoms, 108 k-points, 864-point k-mesh for the density of states, spin-polarised): 67 s on 16 vCPUs (Intel Xeon).", "r²SCAN+SOC single point with density of states (16 atoms, 108 k-points, 864-point k-mesh for the density of states): 96 s on 16 vCPUs (Intel Xeon).", "Together these used 5.5 vCPU-hours."]}}